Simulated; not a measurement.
{"formula": "Sr4CrMoO8", "space_group": "C2/m", "property": "effective masses", "method": {"name": "r²SCAN+U without spin–orbit coupling or phonons, as the bare bands' conductivity masses, averaged over each edge's carriers at 300 K", "program": "The DFT code and BoltzTraP2 26.3.1"}, "notes": ["A carrier's mass is the harmonic mean over directions.", "The distance to the next band is the least at one k-point, among the states within 0.1 eV of the edge.", "The masses are averaged over magnetic domains.", "The moments are held in their order, which a real crystal may have lost at 300 K. Another order, even of nearly the same energy, can halve or double a heavy mass.", "These masses can depend strongly on the U, and with the same U two codes differed by a quarter in one of our tests. Real carriers in such a crystal may hop as small polarons, which are left out.", "The remaining notes are on the crystal's structure and ground state.", "The gap in r²SCAN+U may be too narrow, but a U on Mo or W can also open a gap in a crystal that is really a metal.", "r²SCAN+U can choose the wrong magnetic order, or give one to a crystal that really has none."], "caution": "Some of these results are doubtful; see the notes after them.", "values": {"electron_mass_mₑ": 3.3, "electron_masses_by_direction_mₑ": {"along [101]": 1.3, "along [10−1]": 12, "along b": 18}, "electron_density_of_states_mass_mₑ": 7.0, "effective_density_of_conduction_states_at_300_K_per_cm3": 4.6e+20, "distance_to_the_next_conduction_band_of_its_spin_eV": 0.01, "hole_mass_mₑ": 6.5, "hole_masses_by_direction_mₑ": {"along [10−1]": 4.4, "along b": 4.7, "along [101]": 40}, "hole_density_of_states_mass_mₑ": 6.3, "effective_density_of_valence_states_at_300_K_per_cm3": 4e+20, "distance_to_the_next_valence_band_of_its_spin_eV": 0.43}, "structure": {"cell": {"a": 5.483, "b": 12.734, "c": 5.48, "beta": 91.37}, "sites": [["Sr", "4g", 0, 0.3512, 0], ["Sr", "4h", 0, 0.1462, 0.5], ["Cr", "2a", 0, 0, 0], ["Mo", "2d", 0, 0.5, 0.5], ["O", "4g", 0, 0.1596, 0], ["O", "4h", 0, 0.3394, 0.5], ["O", "4i", 0.247, 0, 0.7503], ["O", "4i", 0.255, 0, 0.2534]], "relaxed_in": "r²SCAN+U (U = 1 eV on Cr and 2.7 eV on Mo)", "starting_structure": "a guess, made by putting other elements into another crystal's structure, and relaxing or resizing it with learned potentials"}, "ground_state": {"method": "r²SCAN+U", "program": "dft", "energy_above_hull_meV_per_atom": 0, "magnetic_order": "antiferromagnetic"}, "notes_on_the_results": {"notes": ["HSE06 puts a band edge in another valley, so the masses may differ from these.", "The magnetic cell is twice as large as the crystal's primitive cell. That folds the bands, so the next band can be the same one, brought from another wavevector.", "A check of the slopes at some points suggests that the interpolation makes the electrons about 12% too heavy."], "on_the_method": {"known_error": "We have no test on magnets or on bands as narrow as its electrons' and holes', whose masses depend strongly on the functional and the U, and whose real carriers often hop as small polarons."}}, "run_times": {"this_property": ["r²SCAN+U single point with band energies, 5 runs (28 atoms, 120 k-points, spin-polarised): from 59 s (bands at 76 k-points) to 2.1 min (bands at 320 k-points) on 16 vCPUs (AMD EPYC), summing to 8.0 min.", "BoltzTraP2, band interpolation and Boltzmann transport (28 atoms, 8 bands, 604 irreducible k-points): 9 s on 4 vCPUs (AMD EPYC).", "Together these used 2.1 vCPU-hours."]}}